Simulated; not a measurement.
{"fragment": "NH2NH", "formula": "H3N2", "covered_by": "(MeCp)*, 3 in the cell, or 1.6 a nm²", "abbreviations": {"MeCp": "methylcyclopentadienyl, C6H7"}, "face": "Ir(211)", "about": "Part of a network of reactions for the thermal atomic layer deposition of Ir on itself. The slab was cut from the crystal at rev-vdW-DF2's lattice (a = 3.859 Å), and is 8.5 Å thick, with its lowest 50% of atoms held. It has (111) terraces three atoms wide, between (100) steps. In rev-vdW-DF2's tests of this slab with Cl, CO and an adatom, a finer k-mesh than the energies' moved an energy of adsorption by up to 0.008 eV (0.4%), a wider cell (where the site was the same) by 0.009 eV (0.5%), and more held layers by 0.02 eV (1.2%), where the percentages are of those energies' mean size.", "method": "Plane-wave PAW DFT in our DFT code. rev-vdW-DF2 made the structures and vibrations, from starts that learned potentials proposed, and r²SCAN+rVV10, optB88-vdW and RPBE are single points on those structures. optB88-vdW is close kin to rev-vdW-DF2, so their agreement shows little. RPBE has no dispersion, so it binds large fragments too weakly, to the slab and to each other. A star marks what is adsorbed. Energies are electronic, with no zero-point energy unless they say so. PET-MAD ran with D3 dispersion. The slab is Ir120, with its lowest 60 atoms held, in a cell of 1.82 nm² by 25 Å, with a dipole correction. Its k-mesh is 2×2 shifted for structures and 2×2 shifted for energies, which are extrapolated from a Gaussian smearing of 0.2 eV. Each energy had a search for lower electronic states. rev-vdW-DF2's also tested for a magnet, and the other methods have spin only where it found one. In a bond or a structure the slab's atoms are marked (s) and the layer's (l), and z is from the slab's highest atom under the layer alone. Atoms count as bonded within 1.22 times the sum of their covalent radii plus 0.1 Å, and hollows of different stacking aren't told apart. Wavenumbers are with the slab held still, so by the reduced mass the stretch of a bond to one of its atoms is too low, by up to about half where that atom is much the lighter. The layer is held still too, so the stretch of a heavy atom's bond to one of its light atoms can be several times too low. The layer's copies are spectators, and whatever the equation names is added to them. Every structure has that same count, which stay whole on the slab but are arranged anew, and its energy is taken against the layer alone, as its own search arranged it, which needn't be the lowest way. What is added can squeeze the spectators into the rest of a small cell, which can cost more than on a wide face at this coverage. Only a metal atom that is added, bare or in a complex, may bond to spectators, and not if one of its ligands is their like. Any other bond to one counts as another species, and so as another step. Whether such a layer would form, or last at a process's temperature, isn't tested here.", "the_layer_alone_in_rev-vdW-DF2": {"copies_by_their_bonds": {"C to 1 Ir (×5)": 2, "C to 1 Ir (×4)": 1}}, "known_errors": ["Against 9 binding energies of H, O and small molecules on Ru, Rh and Ir, derived from measurements, the mean absolute error was 0.33 eV (29% of the mean size) in rev-vdW-DF2, 0.49 (43%) in r²SCAN+rVV10, 0.33 (29%) in optB88-vdW and 0.29 (25%) in RPBE. In rev-vdW-DF2, all of them were too strong. RPBE's error is mostly that of NH₃ and two alkanes, which it binds too weakly or not at all. In rev-vdW-DF2, 7 differences between them of over 0.2 eV (0.61 on average) were 25% off, and 100% had the right sign. So rev-vdW-DF2 missed our pass mark (0.2 eV and 25%, with differences under 50% off and 85% right in sign). Trends between faces are barely tested. No measured case had a halogen, a precursor or a large ligand, or was on Mo or a compound.", "That check is of clean faces. Among spectators only two values were checked, water's binding among O on Ru and CO's barrier to burning among O on Rh (with 0.44 of a layer, against the measured 0.5), and the mean absolute error was 0.18 eV (20% of the mean size) in rev-vdW-DF2, 0.33 (37%) in r²SCAN+rVV10, 0.18 (21%) in optB88-vdW and 0.27 (30%) in RPBE. These are too few for a pass.", "A lower arrangement may exist. A fragment that is no step's reactant has seldom had such a start.", "Of 161 random states and tops on covered faces, a search twice as long from another seed found one lower by over 0.1 eV for 29 (18%), by 1.12 eV at most, and only a higher one for 25. It found one for 1 of the 2 that had none.", "In 14 random cases with no spin in the narrower cells, VASP's r²SCAN+rVV10 gave the saddles' heights over their two ends within 0.008 eV of this program's on average (1.0% of their mean size), and 0.04 eV at worst."], "search": "The learned potential PET-MAD relaxed 66 starts, and then 32 changes to the lowest. Some were set aside, as it bonded to a spectator (3 starts). Another learned potential relaxed the lowest again. DFT relaxed 4 of the proposed structures.", "reaction": "2 NH3(g) → NH2NH* + 1.5 H2(g)", "its_energy_eV": {"covered": {"rev-vdW-DF2": 0.34, "r²SCAN+rVV10": 0.3, "optB88-vdW": 0.35, "RPBE": 1.27, "range": "0.97 eV, 172% of their mean size (0.05 eV without RPBE)", "signs": "agree"}, "clean": {"rev-vdW-DF2": 0.06, "r²SCAN+rVV10": -0.01, "optB88-vdW": 0.1, "RPBE": 1.05}}, "rise_from_the_clean_face_eV": {"rev-vdW-DF2": 0.28, "r²SCAN+rVV10": 0.3, "optB88-vdW": 0.24, "RPBE": 0.22, "range": "0.08 eV, 31% of their mean size (0.06 eV without RPBE)", "signs": "agree"}, "in_rev-vdW-DF2": {"bonded": "N to 1 Ir (×2)", "bonded_on_the_clean_face": "N to 2 Ir; N to 1 Ir", "bonds_to_the_slab_Å": {"N1–Ir(s)": [2.01], "N3–Ir(s)": [2.12]}, "own_bonds_Å": {"N1–H2": 1.03, "N1–N3": 1.45, "N3–H4": 1.03, "N3–H5": 1.03}, "bader_charge_e": -0.16, "bader_charges_e": {"N1": -0.63, "H2": 0.35, "N3": -0.67, "H4": 0.39, "H5": 0.4}, "work_function_eV": {"the_layer_alone": 4.12, "with_it": 3.87}, "wavenumbers_cm-1": "87 158 222 425 472 596 645 854 1077 1146 1354 1527 3245 3297 3373", "to_the_nearest_spectators_Å": ["H2–H(l) 2.42", "N1–H(l) 2.52", "H4–H(l) 3.99"], "structure_Å": "N1 0.00 0.00 1.65; H2 0.87 0.55 1.65; N3 0.40 -1.40 1.66; H4 0.07 -1.84 2.53; H5 1.42 -1.51 1.56; Ir(s) -1.03 0.35 -0.04; Ir(s) -0.48 -2.30 -0.06; H(l) 2.32 2.47 1.94; H(l) -0.25 2.20 2.85; H(l) -3.62 -3.32 2.71"}, "notes": ["Some of the clean face's values are from a cell of another width."], "run_times": ["a search for a fragment's layers with the learned potential PET-MAD (224 atoms): 5,634 s on 16 vCPUs (AMD EPYC).", "anneals by molecular dynamics, and relaxations with a learned potential, and not DFT (159 atoms): 67 s on one shared H100.", "relaxations with a learned potential, and not DFT, 2 runs (159 to 164 atoms): 1 s each on one shared H100.", "rev-vdW-DF2 relaxation of a slab in our DFT code, 8 runs (159 to 164 atoms): 351 to 1,305 s each on 16 vCPUs (AMD EPYC, Intel Xeon).", "rev-vdW-DF2 single point on a slab in our DFT code, with a search for lower electronic states, 5 runs (159 to 164 atoms): 77 to 511 s each on 16 vCPUs (AMD EPYC).", "a search for a fragment's poses with the learned potential PET-MAD (125 atoms): 336 s on 16 vCPUs (Intel Xeon).", "a search for a fragment's poses among spectators with the learned potential PET-MAD (164 atoms): 660 s on 16 vCPUs (Intel Xeon).", "r²SCAN+rVV10 single point on a slab in our DFT code, with a search for lower electronic states, 2 runs (159 to 164 atoms): 321 to 339 s each on 16 vCPUs (AMD EPYC).", "optB88-vdW single point on a slab in our DFT code, with a search for lower electronic states, 2 runs (159 to 164 atoms): 128 to 210 s each on 16 vCPUs (AMD EPYC, Intel Xeon).", "RPBE single point on a slab in our DFT code, with a search for lower electronic states, 2 runs (159 to 164 atoms): 82 to 141 s each on 16 vCPUs (AMD EPYC, Intel Xeon).", "rev-vdW-DF2 force constants of an adsorbate by finite differences in our DFT code (164 atoms): 1,927 s on 16 vCPUs (Intel Xeon)."]}